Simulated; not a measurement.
{"formula": "DyCrO4", "space_group": "I4_122", "property": "refractive index and optical absorption", "method": {"name": "r²SCAN+U by independent particles, moved to HSE06's gap, without excitons, local fields, phonons or spin–orbit coupling", "program": "our DFT code", "known_error": "We have no test on magnets or with 4f electrons held in the core, and in our tests on 54 other crystals with direct gaps over 1.2 eV, it missed the refractive index measured below the gap by 3% on average."}, "notes": ["HSE06 can hold up moments and open a false gap in a compound that is really a metal, as many with one d electron or a mixed valence are.", "The onsets share the error of HSE06's gap. In our tests on 44 magnetic insulators of 3d metals, HSE06 missed the measured gap, mostly an edge of absorption, by 0.7 eV on average, and was usually too wide.", "Coordinates of k are in the reciprocal axes of the conventional cell.", "The remaining notes are on the crystal's structure and ground state.", "Dy is calculated as trivalent, with its 4f electrons held in the core, so their moment and levels are left out. Its PAW file is pslibrary's, regenerated with an added f projector that was set by agreement with VASP.", "r²SCAN+U can choose the wrong magnetic order, or give one to a crystal that really has none.", "With a U, an order of the d orbitals can distort a crystal far more than it really does."], "caution": "Some of these results are doubtful; see the notes after them.", "values": {"refractive_index_at_long_wavelengths": 2.16, "electronic_permittivity": 4.65, "refractive_index_at_589_nm": 2.5, "refractive_index_at_589_nm_by_polarisation": {"across c": 2.45, "along c": 2.61}, "birefringence_at_long_wavelengths": 0.178, "birefringence_at_589_nm": 0.16, "abbe_number": null, "onset_of_direct_absorption_at_1_per_μm_eV": 2.32, "onset_above_band_gap_eV": 0.34, "onset_of_direct_absorption_at_10_per_μm_eV": 2.36, "direct_absorption_at_589_nm_per_μm": 0, "efficiency_of_an_ideal_solar_cell_0.5_μm_thick_by_direct_absorption_percent": 9.2}, "structure": {"cell": {"a": 7.106, "c": 6.232}, "sites": [["Dy", "4a", 0, 0, 0], ["Cr", "4b", 0, 0, 0.5], ["O", "16g", 0.005, 0.6829, 0.9243]], "relaxed_in": "r²SCAN+U (U = 1 eV on Cr)", "starting_structure": "a measured one from the Crystallography Open Database"}, "ground_state": {"method": "r²SCAN+U", "program": "our DFT code", "energy_above_hull_meV_per_atom": 0, "magnetic_order_without_4f_moments": "ferromagnetic"}, "notes_on_the_results": {"notes": ["Every transition is moved up by 1.71 eV, which makes the least direct gap 2.32 eV, as in HSE06. The band gap in HSE06 is 1.99 eV, and without phonons nothing is absorbed between the two.", "The transition across r²SCAN+U's least direct gap, at a point near k = (0.33, 0.33, 0.22), is weak: its Kane energy 2|p|²/m is 0.01 eV, as a mean over polarisations (0.02 across c and 0.00 along c). No transition at that point up to 3.0 eV higher has a mean Kane energy of 1 eV. But absorption is strong just above that gap, so the transition across the least direct gap doesn't describe the edge.", "Up to 9 eV, the mean ε₂, smoothed, has 5 peaks, of which the lowest in energy and the most prominent are 6.4 at 2.5 eV, 2.8 at 4.7 eV, 3.2 at 5.7 eV and 6.0 at 7.8 eV.", "The mean index doesn't rise from 656 nm to 486, where it is 2.36 and 1.39, so it has no Abbe number.", "Sunlight (AM1.5G) offers 14.9 mA/cm² above the band gap of 1.99 eV, of which a film 500 nm thick on a mirror, with no reflection at its front, absorbs 6.0 by direct transitions. With only the radiative loss of a perfect absorber with that gap, a film's efficiency would be 9.2%. With so indirect a gap a real film also absorbs with a phonon's help, as silicon does, and could be far more efficient. That is as uncertain as the absorption near the edge.", "The shift exceeds the gap that it corrects, so the strength of the absorption near the edge is uncertain. Where that absorption is strong, the index is uncertain too, even at long wavelengths. In a magnet one shift for all transitions is crude, and those within an ion's own shell, which colour many such crystals, are missing. The 4f electrons of Dy are held in the core, so every transition from or to them is missing, and the real crystal can absorb light below these onsets.", "The remaining notes are on the crystal's structure and ground state.", "The crystal's structure is within 0.1 Å of space group I4_1/amd.", "The crystal's relaxation began in space group I4_1/amd with 12 atoms in the primitive cell, and didn't keep that symmetry.", "In our tests on oxides of tetravalent or pentavalent Cr, so narrow a gap in r²SCAN with a U was typically a quarter of HSE06's. So it may be several times too narrow, though the only one that we could set against measurement was too wide."]}, "run_times": {"this_property": ["Our DFT code, HSE06 single point with band energies (12 atoms, 45 k-points, bands at 8 k-points, spin-polarised): 3.4 min on 16 vCPUs (AMD EPYC).", "Our DFT code, r²SCAN+U single point with independent-particle optics, 2 runs (12 atoms, 256 k-points, spin-polarised): 77 s (1 k-point for the optics, 36 empty bands) and 8.5 min (55 empty bands) on 4 vCPUs (AMD EPYC).", "Together these used 94 vCPU-minutes."]}}